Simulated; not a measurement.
{"formula": "Ca2MgCu3Sn4", "space_group": "P-4m2", "property": "plasma frequency and Fermi velocity", "method": {"name": "r²SCAN", "program": "The DFT code and BoltzTraP2 26.3.1", "known_error": "In our tests on 28 metals, its plasma frequencies missed the measured ones by 13% in the median and were mostly too high, most of all in the magnets Fe and FeSn, at 1.7 and 2.6 times the measured."}, "notes": ["BoltzTraP2 interpolated the bands from 594 irreducible k-points. The sums over the Fermi surface are at 300 K, without spin–orbit coupling. The plasma frequency is Drude's, unscreened. All electrons are taken to have one mean free path λ, which isn't calculated. Correlations that make electrons heavier are left out."], "structure": {"cell": {"a": 4.346, "c": 11.666}, "sites": [["Ca", "2g", 0, 0.5, 0.256], ["Mg", "1a", 0, 0, 0], ["Cu", "1b", 0.5, 0.5, 0], ["Cu", "2g", 0, 0.5, 0.6353], ["Sn", "1c", 0.5, 0.5, 0.5], ["Sn", "1d", 0, 0, 0.5], ["Sn", "2g", 0, 0.5, 0.853]], "relaxed_in": "r²SCAN", "starting_structure": "a calculated one from the Alexandria database"}, "values": {"plasma_frequency_eV": 4.46, "rms_fermi_velocity_1e5_m_per_s": 6.44, "resistivity_times_mean_free_path_1e-16_ohm_m2": 17.2, "lowest_plasma_frequency_eV": 3.11, "highest_plasma_frequency_eV": 5.01, "resistivity_times_mean_free_path_along_best_axis_1e-16_ohm_m2": 14.4, "resistivity_times_mean_free_path_along_worst_axis_1e-16_ohm_m2": 27.9}, "ground_state": {"method": "r²SCAN", "program": "dft", "energy_above_hull_meV_per_atom": 50, "magnetic_order": "none"}, "notes_on_the_results": {"notes": ["The plasma frequency is 5.01 eV in the ab plane and 3.11 along c, with a root mean square of 4.46. On their own k-mesh, these sums have 0.41 states per eV and atom at the Fermi level.", "The resistivity times λ is 14.4 × 10⁻¹⁶ Ω m² in the ab plane and 27.9 along c, with a harmonic mean of 17.2."]}, "run_times": {"this_property": ["r²SCAN single point with band energies (10 atoms, 196 k-points, bands at 45 k-points): 21 s on 4 vCPUs (AMD EPYC).", "r²SCAN single point with band energies, 6 runs (10 atoms, 196 k-points): from 14 s (bands at 105 k-points) to 36 s (bands at 320 k-points) on 16 vCPUs (AMD EPYC), summing to 2.7 min.", "BoltzTraP2, band interpolation and Boltzmann transport, 4 runs (10 atoms, 6 bands): from 5 s (45 irreducible k-points) to 9 s (594 irreducible k-points) on 4 vCPUs (AMD EPYC), summing to 27 s.", "Together these used 47 vCPU-minutes."]}}